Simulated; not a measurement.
{"film": "Rh", "face": "Rh(100)", "precursor": "Rh(C2H4)2(acac)", "co_reactants": ["CH3OH"], "abbreviations": {"Hacac": "acetylacetone (enol), C5H8O2", "acac": "acetylacetonate, C5H7O2"}, "about": "A calculated cycle of thermal atomic layer deposition (ALD), in growth on one face of the film itself, so it says nothing of nucleation on another material. Its values are calculated, and use a measurement only where they say so. The precursor and the process may never have been tried, and volatility wasn't calculated. * marks an adsorbed species, (g) a gas and (s) a solid. Formulas show which atoms are joined, and no multiple bonds.", "caveat": "In rev-vdW-DF2's tests of this slab with Cl, CO and an adatom, a finer k-mesh than the energies' moved an energy of adsorption by up to 0.01 eV (0.6%), a wider cell (where the site was the same) by 0.007 eV (0.4%), and more held layers by 0.02 eV (1.1%), where the percentages are of those energies' mean size.", "series": ["Thermal ALD on Rh(100) with CH3OH, in which the metal's precursor changes", "Thermal ALD on Rh(100) from Rh(C2H4)2(acac), in which the co-reactant changes", "Thermal ALD from Rh(C2H4)2(acac) and CH3OH, in which the film or its face changes"], "conditions": "Rh(C2H4)2(acac) at 10 Pa for 2 s, then CH3OH at 100 Pa for 10 s, each followed by 5 s in vacuum.", "method": {"slab": "The slab was cut from the crystal at rev-vdW-DF2's lattice (a = 3.811 Å), and is 7.6 Å thick, with its lowest 60% of atoms held. In rev-vdW-DF2 its surface energy is 14% above that of the lowest face that was tried, (111).", "dft": "Plane-wave PAW DFT in our DFT code. Each adsorbed fragment and each step was calculated alone on a slab about 11 to 14 Å wide. Learned potentials proposed poses and paths, and rev-vdW-DF2 gave the structures and the adsorbates' harmonic vibrations. r²SCAN+rVV10, optB88-vdW and RPBE are single points on those. optB88-vdW is close kin to rev-vdW-DF2, so their agreement shows little. RPBE has no dispersion, and can leave a molecule unbound on those structures, which acts as a false barrier to its landing, so its kinetics means little for bulky precursors.", "network": "The steps were listed by rule: the loss of each ligand, the scissions of small fragments, chosen transfers of H and of ligands, and the ways to volatile products. A step outside that list may be faster. A metal complex or silane that any of our cycles doses is taken only in the pose in which it lands, even where a step makes it on the face. Some have a form that is lower by 0.2 to about 2 eV, so such a step can be far too slow. A larger ligand breaks down only by the one or two routes that a rough search with the learned potential PET-MAD found easiest, and takes H in one order. That choice matters: for one Ru precursor, adding other cycles' carbon fragments cut the growth 7 to 600 times, and the precursor's own deposition thousands of times.", "rates": "Harmonic transition-state theory, on the adsorbates' own modes less a saddle's lowest, with those under 50 cm⁻¹ raised to that, and ideal gases with their full entropy. There's no tunnelling, and equivalent paths count once. Diffusion and a molecule's landing in its adsorbed state are assumed to have no barrier. An atom joins or leaves a solid, with no barrier, as a bare adatom. On a flat face a lone one usually lies well above the solid, so the last ligand may leave more easily at a real step or island. A metal atom can also do so with one of the face's O, as at a kink, and in a further run with one halogen. Either can give etching, which may or may not be real. Where DFT's layers of a compound film's own elements, or of Al or Zn, gather into islands, atoms also pass straight between those and the solids, which can speed etching as well as growth, though a step's values are a lone adatom's. Other atoms first have to leave theirs.", "simulation": "Our own mean-field rate equations, with 15 sites a nm² and nothing fitted to measurements, ran from the clean face for up to 100 cycles. Residues can go on building up for thousands, so even a growth that isn't marked as still changing may later fall, or stop. By-products never return, one with a metal, Si or B but no C or H leaves no faster than its vapour pressure in that functional allows (where it isn't also a reactant, and the calculated solids and 100 Pa of O2 can make it up; RPBE's is often many powers of ten above the others', and can give false etching), and the face keeps its structure. In a cycle, residues stay on top and block the face, and a solid that their chemical potentials favour is only noted. The precursor was also run by itself, on the steps that all its cycles on this face share, and once more with its metal's carbides, nitrides, oxides and phosphides free to grow and one atomic layer of the film within reach. Any carbon of its own can also become graphite, with no barrier, in a third such run, and in no other. In those three its own O, and its N except on a nitride, are crowded as its other fragments are. No other solid has a surface of its own, so the model can miss the growth of an oxide that ends a real window. The cycles ended sooner only where they repeated exactly, or were very slow to integrate. Any others are marked as still changing if their deposit varied by over 5% plus 0.005 atoms a nm² in the last 30, unless they swing. A swing's mean can depend on the time steps. Bare foreign adatoms that are under 1e-20 a site name no solid, unless the face also holds islands of them, or bare carbon chains.", "crowding": "A fragment's binding weakens as in DFT's layers of it, or of one with the same two or more atoms other than H, and steeply beyond the densest, which a small cell can make too sharp for a large ligand. Any other, and NH3, is raised by the layer's spreading pressure times its van der Waals footprint, and if it's volatile by at most its binding. Any attraction in DFT's layers is left out, unless single atoms gather into islands. A gas with a calculated vapour pressure counts as volatile above 1e-4 Pa, a sharp switch that can itself start or stop the growth. Only this cycle's own layers lend their curves, so another cycle on this face may crowd the same fragment differently. A molecule that may lie on top of the layer takes almost no room, so one that evaporates slowly can pile up past a layer. A metal complex's saddle is raised as its reactants are, and any other by the mean of its two sides. There are no hydrogen bonds between unlike species, so NH3 and H2O are hindered too much. In 5678 of our rev-vdW-DF2 calculations of a fragment or a saddle in a layer of another, made after this rule was chosen, the mean rise was 0.52 eV, and 0.80 eV by this rule, whose mean error was 0.50 eV (77% of the rises' mean size). 40% of those layers were of O, CO, Cl or F, and 75% on pure metals. A full layer can jam, since a step's products need their whole size in it, which can give a false lack of growth. Growth can be very sensitive to those sizes: making one residue 7% smaller cut one cycle's a hundredfold, and giving fragments that differ only in H their own sizes, in place of one, moved some onsets by over 200 K, in several functionals alike. The model also assumes that H crowds only H, that bare metal atoms crowd only each other, that a co-reactant's own O, N, halogen, Si, B, Al or Zn species crowd only each other (but for O beside a halide or oxide precursor), and that all the rest crowd each other. In DFT's layers those groups do crowd each other. The assumption stands in for a real layer's defects and for reactions on top of it, so the groups' amounts can add up to more than a real face holds. One further run has a single group. Where a layer was calculated in two cells, and its lone fragment binds more strongly in the wider one than in the narrower, that gain is left out, as is any smaller repulsion."}, "checks_against_measurements": ["This model missed our pass mark against published processes (70% of each outcome right, and temperatures within 50 K, better than guessing their median and 75% in order). So did an earlier version, whose cases guided its changes. It ran at its own doses, on flat faces, and is fitted to no case, but wasn't built blind to any. Growth counted, self-limited or not, at any temperature that the paper tried, unless one foreign solid stayed favoured. The figures are rev-vdW-DF2's. Its new cases are too few for a pass. Of 6 processes that grew the metal, it grew it in 3, but all of those are just old cases with one more dose. In 6 that grew an oxide or a nitride, it grew no metal, but nothing else either. For 7 precursors, its temperatures of decomposition were a mean 219 K from the published ones (42% of the absolute temperature; +162 K with its sign), or 120 K (23%; +40 K) if their carbon can become graphite, against 85 K for guessing their median. Many of the published ones are only upper bounds, and one is disputed. On the old cases, which are no test of the changes, it grew the metal in 19 of the 24 that did (RPBE in 4, and rev-vdW-DF2 in 2 if every adsorbate crowds every other), and wrongly in 3 of the 11 that didn't. It was off by 78 K (16%; +58 K) in 18 lowest reported temperatures of growth, against 47 K for guessing, and by 267 K (50%; +255 K) in 8 of decomposition, or 126 K (24%; +37 K) with graphite, against 86 K. Temperatures outside 50 to 650 °C count as those ends, and without graphite 9 of the 15 precursors didn't decompose below 650 °C. Most of the processes that grew the metal burn the ligands of Ru, Rh or Ir, and none confirms the model's growth from a chloride, or of a silicide or an aluminide.", "The model also missed our pass mark on published processes for Co, Cu, Ni, Pt, W and four nitrides, with no silicide or aluminide among them. They were listed beforehand, but the model was then changed after runs on closely related cycles, and a few weren't calculated. In rev-vdW-DF2 it grew the metal in 13 of 15 that did (7 if every adsorbate crowds every other, and 4 in RPBE), though two of those were only a Cu precursor's own decomposition. The count stayed at 13 until more of nitrogen's steps were added, which made it 14, but that came after these results had been seen, so the gain is no test. It grew the metal in just 2 of 12 more that had been set aside as poorer tests. It grew a conducting nitride in 2 of 10 that did, and only from 450 °C. Of 28 that gave an oxide, another nitride or nothing, it wrongly grew the conductor in 11 (4 with that crowding), and nothing in 14. With O₂ or O₃ as the only co-reactant, all 12 processes of Co, Cu, Ni and W really gave oxides, but it gave the metal in 7. It was off by a mean 122 K (23% of the absolute temperature; +89 K with its sign) in 11 lowest reported temperatures of growth, most of all on the nitrides, against 79 K for guessing their median. In 11 temperatures of decomposition, many only bounds and none on Cu or Ni, it was off by 264 K (51%; +264 K), or 135 K (26%; +84 K) with graphite, against 66 K. Those figures count as 650 °C the 2 that didn't grow below that, and the 7 that didn't decompose (1 with graphite).", "Against the tabulated enthalpies of 26 whole reactions of 12 precursors (halides, carbonyls and RuO₄), for each molecule of precursor, the mean absolute error was 1.57 eV (47% of the mean size) in rev-vdW-DF2, 1.59 (47%) in r²SCAN+rVV10, 1.94 (57%) in optB88-vdW and 1.76 (52%) in RPBE. Every one was too far uphill in every method, so the methods' spread doesn't show this error. VASP repeated three of them in all but RPBE, and was a further 0.05 to 0.36 eV uphill (2% to 13% of the error). In rev-vdW-DF2, 93 differences between them of over 0.3 eV (5.1 on average) were 15% off, and 95% had the right sign. So rev-vdW-DF2 missed our pass mark (0.5 eV and 15%). For 3 that burn two precursors' ligands, the mean absolute error was 5.53 eV (8.9% of the mean size) in rev-vdW-DF2, 4.46 (7.1%) in r²SCAN+rVV10, 5.67 (9.1%) in optB88-vdW and 4.88 (7.8%) in RPBE. So rev-vdW-DF2 missed our pass mark (the same).", "Against 15 barriers of small molecules on Ru, Rh, Ir and NiAl, derived from measurements (three are those of functionals that match molecular beams, one of them RPBE), the mean absolute error was 0.41 eV (46% of the mean size) in rev-vdW-DF2, 0.50 (55%) in r²SCAN+rVV10, 0.35 (39%) in optB88-vdW and 0.16 (18%) in RPBE. On average rev-vdW-DF2 put the 7 from the gas 0.56 eV (77%) too low, the 5 splittings on the surface 0.29 eV (31%) too low and the 3 recombinations 0.28 eV (22%) too high. In rev-vdW-DF2, 29 differences between them of over 0.2 eV (0.87 on average) were 58% off, and 86% had the right sign. So rev-vdW-DF2 missed our pass mark (0.2 eV and 25%, with differences under 50% off and 85% right in sign). RPBE met it. Trends between faces are barely tested. No measured case had a halogen, a precursor or a large ligand, or was on Mo or a silicide.", "Against 9 binding energies of H, O and small molecules on Ru, Rh and Ir, derived from measurements, the mean absolute error was 0.33 eV (29% of the mean size) in rev-vdW-DF2, 0.49 (43%) in r²SCAN+rVV10, 0.33 (29%) in optB88-vdW and 0.29 (25%) in RPBE. In rev-vdW-DF2, all of them were too strong. RPBE's error is mostly that of NH₃ and two alkanes, which it binds too weakly or not at all. In rev-vdW-DF2, 7 differences between them of over 0.2 eV (0.61 on average) were 25% off, and 100% had the right sign. So rev-vdW-DF2 missed our pass mark (0.2 eV and 25%, with differences under 50% off and 85% right in sign). Trends between faces are barely tested. No measured case had a halogen, a precursor or a large ligand, or was on Mo or a compound."], "this_network": {"fragments": 54, "steps": {"with a saddle": 81, "with no saddle on their lowest proposed path": 1}, "layers": 12}, "how_steps_are_given": "Each functional's list is the reaction energy and the barrier (electronic, in eV), and log10 of the rate constant per second at 200, 300 and 400 °C. All are for the bare face, and count from reactants that lie apart, so crowding changes them. A rate is the constant times each reactant's coverage, and a landing's is for one site at its dose's pressure. The bonds and the prefactor are rev-vdW-DF2's, and the prefactor goes with the electronic barrier at 300 °C. The lists of fastest steps rank only scissions, chosen transfers and desorption, and not additions or most other reverse steps, which may be faster.", "cycle": {"simulation": "rev-vdW-DF2's at 400 °C", "outcome": "no growth of Rh, with solid C favoured", "route": "A closed route for one unit of film, which doesn't run at any useful rate. It's pieced together from the commonest steps in any of that simulation's cycles, with a preference for taking up a co-reactant and for ordinary by-products.", "net": {"reaction": "Rh(C2H4)2(acac)(g) + 3/14 CH3OH(g) → Rh(s) + 5/7 Hacac(g) + 17/7 C2H4(g) + 3/14 HCHO(g) + 4/7 CO(g)", "electronic energy, and free energy at 200, 300 and 400 °C with each gas at 1 bar, in eV": {"rev-vdW-DF2": [1.24, -1.05, -1.47, -1.89], "r²SCAN+rVV10": [1.55, -0.73, -1.16, -1.58], "optB88-vdW": [1.26, -1.02, -1.45, -1.87], "RPBE": [0.77, -1.51, -1.94, -2.36]}, "agreement": "The functionals agree on the sign at 300 °C, where they differ by up to 0.78 eV, or 52% of its mean size.", "by_other_methods": {"about": "Enthalpy at 298 K, partly from measurement. The gases and the solid's free atoms are in each method, in Gaussians, with rev-vdW-DF2's vibrations. The atoms condense by their elements' measured enthalpies of sublimation (CRC Handbook, 2000), and a compound forms from its elements in rev-vdW-DF2. It has no spin–orbit coupling, whose lowering of a heavy atom would put deposition further downhill. No rate or simulation uses it. Against the tabulated enthalpies of 12 reductions of gaseous halides and oxides by H₂, the mean absolute error was 0.46 eV (20% of the mean size) in ωB97M-V, 0.55 (23%) in ωB97M(2) and 0.35 (15%) in CCSD(T). So ωB97M-V missed our pass mark (0.5 eV and 15%). On the 26 reactions by which the slabs' methods were checked, the mean absolute error was 0.72 eV (21% of the mean size) in ωB97M-V, 0.85 (25%) in ωB97M(2) and 0.32 (9.4%) in CCSD(T). On the 3 that burn ligands, the mean absolute error was 1.68 eV (2.7% of the mean size) in ωB97M-V, 1.68 (2.7%) in ωB97M(2) and 0.32 (2.1%) in CCSD(T) (on the 1 that gave a value). No scored case had Rh or Ir.", "enthalpy_at_25_°C_eV": {"CCSD(T)": 0.64, "ωB97M-V": 0.31, "ωB97M(2)": 0.85}}}, "doses": [{"dose": "Rh(C2H4)2(acac)", "sum": "Rh(C2H4)2(acac)(g) + 3/7 CHC* → Rh(s) + 5/7 Hacac(g) + 17/7 C2H4(g) + 4/7 CO(g) + 6/7 C*", "steps": [{"step": "Rh(C2H4)2(acac)(g) → Rh(C2H4)2(acac)*", "rev-vdW-DF2": [-3.04, 0.0, 3.7, 3.7, 3.6], "r²SCAN+rVV10": [-3.74, 0.0, 3.7, 3.7, 3.6], "optB88-vdW": [-2.97, 0.0, 3.7, 3.7, 3.6], "RPBE": [-0.08, 0.0, -2.0, -2.2, -2.3]}, {"step": "Rh(C2H4)2(acac)* → Rh(C2H4)(acac)* + C2H4*", "note": "Its top is the highest of several saddles.", "rev-vdW-DF2": [-0.91, 0.12, 11.8, 12.0, 12.2], "r²SCAN+rVV10": [-0.93, 0.16, 11.4, 11.7, 11.9], "optB88-vdW": [-0.92, 0.1, 12.0, 12.2, 12.4], "RPBE": [-1.07, 0.14, 11.7, 11.9, 12.1], "bonds_at_the_saddle": "Rh–C 2.13 Å", "log10_prefactor": 13.1}, {"step": "Rh(C2H4)(acac)* → Rh(C2H4)* + acac*", "rev-vdW-DF2": [0.17, 0.47, 8.1, 9.0, 9.6], "r²SCAN+rVV10": [0.22, 0.44, 8.4, 9.2, 9.8], "optB88-vdW": [0.16, 0.46, 8.3, 9.1, 9.7], "RPBE": [-0.02, 0.5, 7.7, 8.7, 9.3], "bonds_at_the_saddle": "Rh–O 2.85 Å", "log10_prefactor": 13.1}, {"step": "acac* → CH3C(O)CHC(CH2)O* + H*", "times": "2/7", "rev-vdW-DF2": [-0.43, 0.29, 10.1, 10.4, 10.6], "r²SCAN+rVV10": [-0.61, 0.18, 11.2, 11.3, 11.4], "optB88-vdW": [-0.36, 0.39, 9.0, 9.5, 9.8], "RPBE": [-0.03, 0.65, 6.2, 7.2, 7.9], "bonds_at_the_saddle": "C–H 1.43 Å", "log10_prefactor": 12.9}, {"step": "CH3C(O)CHC(CH2)O* → CH2C(O)CHC(CH2)O* + H*", "times": "2/7", "rev-vdW-DF2": [-0.44, 0.26, 11.3, 11.6, 11.8], "r²SCAN+rVV10": [-0.57, 0.2, 12.0, 12.2, 12.3], "optB88-vdW": [-0.39, 0.34, 10.5, 10.9, 11.2], "RPBE": [-0.29, 0.38, 10.1, 10.6, 10.9], "bonds_at_the_saddle": "C–H 1.41 Å", "log10_prefactor": 13.9}, {"step": "CH2C(O)CHC(CH2)O* → CH2C(O)CHC(CH)O* + H*", "times": "2/7", "rev-vdW-DF2": [0.24, 0.77, 6.3, 7.6, 8.4], "r²SCAN+rVV10": [0.24, 0.81, 6.0, 7.2, 8.1], "optB88-vdW": [0.32, 0.86, 5.4, 6.8, 7.8], "RPBE": [0.25, 0.78, 6.3, 7.5, 8.4], "bonds_at_the_saddle": "C–H 1.61 Å", "log10_prefactor": 14.3}, {"step": "CH2C(O)CHC(CH)O* → CH2C(O)CHC(C)O* + H*", "times": "2/7", "rev-vdW-DF2": [-0.04, 0.64, 8.2, 9.2, 9.9], "r²SCAN+rVV10": [-0.04, 0.69, 7.6, 8.7, 9.5], "optB88-vdW": [0.03, 0.71, 7.4, 8.6, 9.4], "RPBE": [-0.2, 0.48, 9.8, 10.6, 11.1], "bonds_at_the_saddle": "C–H 1.42 Å", "log10_prefactor": 14.8}, {"step": "CH2C(O)CHC(C)O* → CH2C(O)CHCO* + C*", "times": "2/7", "rev-vdW-DF2": [-1.03, 0.89, 4.2, 5.8, 6.9], "r²SCAN+rVV10": [-1.3, 0.89, 4.2, 5.8, 6.9], "optB88-vdW": [-0.93, 0.95, 3.6, 5.3, 6.5], "RPBE": [-0.67, 1.0, 3.0, 4.8, 6.1], "bonds_at_the_saddle": "C–C 1.82 Å", "log10_prefactor": 13.6}, {"step": "CH2C(O)CHCO* → CHC(O)CHCO* + H*", "times": "2/7", "rev-vdW-DF2": [0.38, 0.96, 4.5, 6.1, 7.2], "r²SCAN+rVV10": [0.39, 1.02, 3.9, 5.6, 6.7], "optB88-vdW": [0.45, 1.05, 3.6, 5.3, 6.5], "RPBE": [0.35, 0.94, 4.8, 6.3, 7.3], "bonds_at_the_saddle": "C–H 1.59 Å", "log10_prefactor": 14.5}, {"step": "CHC(O)CHCO* → CC(O)CHCO* + H*", "times": "2/7", "rev-vdW-DF2": [0.04, 0.68, 7.7, 8.8, 9.6], "r²SCAN+rVV10": [0.02, 0.72, 7.3, 8.5, 9.3], "optB88-vdW": [0.1, 0.74, 7.0, 8.3, 9.1], "RPBE": [-0.12, 0.53, 9.3, 10.1, 10.7], "bonds_at_the_saddle": "C–H 1.46 Å", "log10_prefactor": 14.8}, {"step": "CC(O)CHCO* → OCCHCO* + C*", "times": "2/7", "rev-vdW-DF2": [-0.56, 0.8, 5.5, 7.0, 8.0], "r²SCAN+rVV10": [-0.67, 0.82, 5.3, 6.8, 7.9], "optB88-vdW": [-0.52, 0.84, 5.2, 6.7, 7.8], "RPBE": [-0.46, 0.9, 4.5, 6.1, 7.3], "bonds_at_the_saddle": "C–C 2.14 Å", "log10_prefactor": 14.0}, {"step": "OCCHCO* → CHCO* + CO*", "times": "2/7", "rev-vdW-DF2": [-0.97, 0.23, 11.4, 11.8, 12.1], "r²SCAN+rVV10": [-0.96, 0.31, 10.6, 11.2, 11.5], "optB88-vdW": [-0.96, 0.26, 11.1, 11.6, 11.9], "RPBE": [-1.18, 0.07, 13.0, 13.1, 13.1], "bonds_at_the_saddle": "C–C 1.78 Å", "log10_prefactor": 13.9}, {"step": "Rh(C2H4)* → Rh* + C2H4*", "rev-vdW-DF2": [0.1, 8.7, 9.4, 9.8], "r²SCAN+rVV10": [0.07, 0.32, 9.3, 9.8, 10.2], "optB88-vdW": [0.1, 0.38, 8.6, 9.3, 9.7], "RPBE": [0.33, 0.65, 5.8, 6.9, 7.7], "bonds_at_the_saddle": "Rh–C 3.19 Å", "log10_prefactor": 12.6}, {"step": "CHCO* → CO* + CH*", "times": "2/7", "rev-vdW-DF2": [-1.21, 0.3, 10.0, 10.5, 10.9], "r²SCAN+rVV10": [-1.34, 0.27, 10.3, 10.7, 11.1], "optB88-vdW": [-1.17, 0.36, 9.4, 10.0, 10.4], "RPBE": [-1.23, 0.3, 10.0, 10.5, 10.8], "bonds_at_the_saddle": "C–C 1.59 Å", "log10_prefactor": 13.1}, {"step": "CO* → CO(g)", "times": "4/7", "rev-vdW-DF2": [2.12, 2.12, -6.1, -2.3, 0.3], "r²SCAN+rVV10": [2.33, 2.33, -8.4, -4.2, -1.3], "optB88-vdW": [2.06, 2.06, -5.5, -1.8, 0.7], "RPBE": [1.66, 1.66, -1.3, 1.7, 3.7], "log10_prefactor": 16.3}, {"step": "CH* → C* + H*", "times": "2/7", "rev-vdW-DF2": [-0.2, 0.64, 7.6, 8.6, 9.3], "r²SCAN+rVV10": [-0.31, 0.61, 8.0, 9.0, 9.6], "optB88-vdW": [-0.14, 0.74, 6.7, 7.8, 8.7], "RPBE": [-0.11, 0.73, 6.7, 7.9, 8.7], "bonds_at_the_saddle": "C–H 1.39 Å", "log10_prefactor": 14.3}, {"step": "acac* + H* → Hacac*", "times": "5/7", "rev-vdW-DF2": [-0.03, 0.88, 3.8, 5.3, 6.5], "r²SCAN+rVV10": [0.03, 0.99, 2.6, 4.4, 5.7], "optB88-vdW": [-0.02, 0.91, 3.4, 5.1, 6.2], "RPBE": [0.01, 0.92, 3.4, 5.0, 6.2], "bonds_at_the_saddle": "O–H 1.36 Å", "log10_prefactor": 13.1}, {"step": "Hacac* → Hacac(g)", "times": "5/7", "rev-vdW-DF2": [2.13, 2.13, -3.0, 1.0, 3.7], "r²SCAN+rVV10": [2.62, 2.62, -8.2, -3.4, 0.0], "optB88-vdW": [2.11, 2.11, -2.8, 1.1, 3.8], "RPBE": [0.25, 0.25, 13.0, 13.1, 13.1], "log10_prefactor": 19.7}, {"step": "CHC* + H* → C2H2*", "times": "3/7", "rev-vdW-DF2": [-0.09, 0.69, 5.5, 6.8, 7.7], "r²SCAN+rVV10": [0.01, 0.76, 4.8, 6.2, 7.2], "optB88-vdW": [-0.17, 0.69, 5.4, 6.7, 7.7], "RPBE": [-0.16, 0.68, 5.6, 6.9, 7.8], "bonds_at_the_saddle": "C–H 1.54 Å", "log10_prefactor": 12.8}, {"step": "C2H2* + H* → CH2CH*", "times": "3/7", "rev-vdW-DF2": [0.6, 0.7, 5.3, 6.6, 7.6], "r²SCAN+rVV10": [0.66, 0.75, 4.7, 6.2, 7.2], "optB88-vdW": [0.59, 0.71, 5.1, 6.5, 7.4], "RPBE": [0.56, 0.68, 5.5, 6.8, 7.7], "bonds_at_the_saddle": "C–H 1.51 Å", "log10_prefactor": 12.8}, {"step": "CH2CH* + H* → C2H4*", "times": "3/7", "rev-vdW-DF2": [0.2, 0.59, 6.4, 7.6, 8.4], "r²SCAN+rVV10": [0.32, 0.61, 6.1, 7.4, 8.2], "optB88-vdW": [0.06, 0.58, 6.5, 7.6, 8.5], "RPBE": [-0.02, 0.54, 6.9, 8.0, 8.8], "bonds_at_the_saddle": "C–H 1.56 Å", "log10_prefactor": 12.8}, {"step": "C2H4* → C2H4(g)", "times": "17/7", "rev-vdW-DF2": [1.43, 1.43, 1.3, 3.9, 5.6], "r²SCAN+rVV10": [1.67, 1.67, -1.2, 1.8, 3.9], "optB88-vdW": [1.4, 1.4, 1.7, 4.2, 5.9], "RPBE": [0.66, 0.66, 9.5, 10.6, 11.4], "log10_prefactor": 16.5}, {"step": "Rh* → Rh(s)", "reaction_energy_eV": {"rev-vdW-DF2": -0.83, "r²SCAN+rVV10": -0.84, "optB88-vdW": -0.76, "RPBE": -0.67}}]}, {"dose": "CH3OH", "sum": "3/14 CH3OH(g) + 6/7 C* → 3/14 HCHO(g) + 3/7 CHC*", "steps": [{"step": "CH3OH(g) → CH3OH*", "times": "3/14", "rev-vdW-DF2": [-0.67, 0.0, 5.2, 5.1, 5.1], "r²SCAN+rVV10": [-0.83, 0.0, 5.2, 5.1, 5.1], "optB88-vdW": [-0.71, 0.0, 5.2, 5.1, 5.1], "RPBE": [-0.08, 0.0, 2.6, 2.7, 2.8]}, {"step": "CH3OH* → CH3O* + H*", "times": "3/14", "rev-vdW-DF2": [-0.36, 0.46, 9.4, 9.9, 10.3], "r²SCAN+rVV10": [-0.49, 0.46, 9.4, 9.9, 10.3], "optB88-vdW": [-0.35, 0.52, 8.9, 9.5, 9.9], "RPBE": [-0.13, 0.68, 7.1, 8.0, 8.6], "bonds_at_the_saddle": "O–H 1.33 Å", "log10_prefactor": 14.0}, {"step": "CH3O* → HCHO* + H*", "times": "3/14", "rev-vdW-DF2": [-0.36, 0.51, 8.5, 9.2, 9.7], "r²SCAN+rVV10": [-0.49, 0.47, 8.9, 9.5, 10.0], "optB88-vdW": [-0.22, 0.6, 7.6, 8.4, 9.1], "RPBE": [-0.09, 0.67, 6.8, 7.8, 8.5], "bonds_at_the_saddle": "C–H 1.60 Å", "log10_prefactor": 13.7}, {"step": "HCHO* → HCHO(g)", "times": "3/14", "rev-vdW-DF2": [1.52, 1.52, 1.5, 4.2, 6.1], "r²SCAN+rVV10": [1.85, 1.85, -2.1, 1.3, 3.6], "optB88-vdW": [1.44, 1.44, 2.3, 4.9, 6.7], "RPBE": [0.63, 0.63, 10.9, 12.0, 12.7], "log10_prefactor": 17.6}, {"step": "2 C* → C2*", "times": "3/7", "rev-vdW-DF2": [1.88, 2.67, -15.5, -10.6, -7.1], "r²SCAN+rVV10": [2.01, 2.8, -16.9, -11.7, -8.0], "optB88-vdW": [1.68, 2.59, -14.7, -9.9, -6.5], "RPBE": [1.75, 2.6, -14.7, -9.9, -6.5], "bonds_at_the_saddle": "C–C 1.80 Å", "log10_prefactor": 12.9}, {"step": "C2* + H* → CHC*", "times": "3/7", "rev-vdW-DF2": [-0.84, 0.66, 5.7, 6.9, 7.8], "r²SCAN+rVV10": [-0.73, 0.76, 4.6, 6.1, 7.1], "optB88-vdW": [-0.82, 0.67, 5.6, 6.8, 7.7], "RPBE": [-0.9, 0.65, 5.8, 7.0, 7.8], "bonds_at_the_saddle": "C–H 1.63 Å", "log10_prefactor": 12.7}]}]}, "competing_reactions": {"fastest_steps_of_each_reactant_and_ligand": {"Rh(C2H4)2(acac)*": [{"step": "Rh(C2H4)2(acac)* → Rh(C2H4)(acac)* + C2H4*", "values": "as above"}, {"step": "Rh(C2H4)2(acac)* → Rh(CH3C(O)CHC(CH2)O)(C2H4)2* + H*", "rev-vdW-DF2": [-0.5, 0.56, 8.1, 8.9, 9.5], "r²SCAN+rVV10": [-0.6, 0.5, 8.8, 9.4, 9.9], "optB88-vdW": [-0.47, 0.63, 7.3, 8.3, 8.9], "RPBE": [-0.35, 0.7, 6.7, 7.7, 8.5], "bonds_at_the_saddle": "C–H 1.49 Å", "log10_prefactor": 13.8}, {"step": "Rh(C2H4)2(acac)* → Rh(C2H4)2* + acac*", "note": "Its top is the highest of several saddles.", "rev-vdW-DF2": [-0.73, 5.9, 7.3, 8.3], "r²SCAN+rVV10": [-0.75, 0.91, 4.6, 6.3, 7.4], "optB88-vdW": [-0.7, 0.76, 6.3, 7.6, 8.6], "RPBE": [-0.92, 0.54, 8.6, 9.5, 10.2], "bonds_at_the_saddle": "Rh–O 3.25 Å", "log10_prefactor": 14.3}, {"step": "Rh(C2H4)2(acac)* → Rh(C2H4)2(acac)(g)", "rev-vdW-DF2": [3.04, 3.04, -12.9, -7.2, -3.1], "r²SCAN+rVV10": [3.74, 3.74, -20.3, -13.3, -8.4], "optB88-vdW": [2.97, 2.97, -12.1, -6.5, -2.6], "RPBE": [0.08, 0.08, 13.0, 13.1, 13.1], "log10_prefactor": 19.6}], "CH3OH*": [{"step": "acac* + CH3OH* → Hacac* + CH3O*", "rev-vdW-DF2": [-0.39, 0.04, 11.7, 11.6, 11.4], "r²SCAN+rVV10": [-0.46, 0.01, 12.0, 11.8, 11.6], "optB88-vdW": [0.06, 11.5, 11.4, 11.3], "RPBE": [-0.12, 0.51, 6.7, 7.4, 7.9], "bonds_at_the_saddle": "O–H 1.26 Å, O–H 1.19 Å", "log10_prefactor": 11.9}, {"step": "CH3OH* → CH3OH(g)", "rev-vdW-DF2": [0.67, 0.67, 9.3, 10.3, 11.1], "r²SCAN+rVV10": [0.83, 0.83, 7.6, 9.0, 9.9], "optB88-vdW": [0.71, 0.71, 8.9, 10.0, 10.7], "RPBE": [0.08, 0.08, 13.0, 13.1, 13.1], "log10_prefactor": 16.2}, {"step": "CH3OH* → CH3O* + H*", "values": "as above"}], "C2H4*": [{"step": "C2H4* → CH2CH* + H*", "rev-vdW-DF2": [-0.2, 0.38, 10.0, 10.4, 10.7], "r²SCAN+rVV10": [-0.32, 0.3, 10.9, 11.2, 11.4], "optB88-vdW": [-0.06, 0.52, 8.5, 9.2, 9.7], "RPBE": [0.02, 0.57, 8.0, 8.8, 9.3], "bonds_at_the_saddle": "C–H 1.56 Å", "log10_prefactor": 13.8}, {"step": "C2H4* → C2H4(g)", "values": "as above"}, {"step": "C2H4* → 2 CH2*", "rev-vdW-DF2": [0.19, 1.16, 1.0, 3.0, 4.4], "r²SCAN+rVV10": [-0.02, 1.15, 1.1, 3.1, 4.5], "optB88-vdW": [0.45, 1.23, 0.2, 2.4, 3.9], "RPBE": [0.47, 1.29, -0.3, 1.9, 3.5], "bonds_at_the_saddle": "C–C 2.04 Å", "log10_prefactor": 13.2}], "acac*": [{"step": "acac* + CH3OH* → Hacac* + CH3O*", "values": "as above"}, {"step": "acac* → CH3C(O)CHC(CH2)O* + H*", "values": "as above"}]}, "the_precursor_alone": {"about": "One dose and purge of the precursor on the clean face at 400 °C, in rev-vdW-DF2's simulation.", "gases_given_off_less_taken_up_per_nm2": {"H2(g)": 9.6, "CO(g)": 2.9, "Rh(C2H4)2(acac)(g)": -1.4, "C2H4(g)": 0.54}, "left_on_each_nm2": {"C*": 8.9}, "one_of_its_routes": "Rh(C2H4)2(acac)(g) → Rh(s) + 2 C2H4(g) + 2 CO(g) + 7/2 H2(g) + 3 C*", "steps": [{"step": "Rh(C2H4)2(acac)(g) → Rh(C2H4)2(acac)*", "values": "as above"}, {"step": "Rh(C2H4)2(acac)* → Rh(C2H4)(acac)* + C2H4*", "values": "as above"}, {"step": "Rh(C2H4)(acac)* → Rh(C2H4)* + acac*", "values": "as above"}, {"step": "acac* → CH3C(O)CHC(CH2)O* + H*", "values": "as above"}, {"step": "CH3C(O)CHC(CH2)O* → CH2C(O)CHC(CH2)O* + H*", "values": "as above"}, {"step": "CH2C(O)CHC(CH2)O* → CH2C(O)CHC(CH)O* + H*", "values": "as above"}, {"step": "CH2C(O)CHC(CH)O* → CH2C(O)CHC(C)O* + H*", "values": "as above"}, {"step": "CH2C(O)CHC(C)O* → CH2C(O)CHCO* + C*", "values": "as above"}, {"step": "CH2C(O)CHCO* → CHC(O)CHCO* + H*", "values": "as above"}, {"step": "CHC(O)CHCO* → CC(O)CHCO* + H*", "values": "as above"}, {"step": "CC(O)CHCO* → OCCHCO* + C*", "values": "as above"}, {"step": "OCCHCO* → CHCO* + CO*", "values": "as above"}, {"step": "Rh(C2H4)* → Rh* + C2H4*", "values": "as above"}, {"step": "CHCO* → CO* + CH*", "values": "as above"}, {"step": "C2H4* → C2H4(g)", "times": "2", "values": "as above"}, {"step": "CO* → CO(g)", "times": "2", "values": "as above"}, {"step": "CH* → C* + H*", "values": "as above"}, {"step": "2 H* → H2*, with no saddle by assumption", "times": "7/2", "note": "Many starts of H2* fell apart as they relaxed on the learned potential PET-MAD, so the simulation lets it split and rejoin with no saddle, beside any path that has one. DFT didn't test that.", "reaction_energy_eV": {"rev-vdW-DF2": 0.99, "r²SCAN+rVV10": 1.2, "optB88-vdW": 0.89, "RPBE": 0.8}}, {"step": "H2* → H2(g)", "times": "7/2", "rev-vdW-DF2": [0.05, 0.05, 11.3, 11.2, 11.2], "r²SCAN+rVV10": [0.08, 0.08, 11.0, 11.0, 11.0], "optB88-vdW": [0.07, 0.07, 11.1, 11.1, 11.1], "RPBE": [-0.05, 0.0, 12.4, 12.1, 11.9], "log10_prefactor": 11.7}, {"step": "Rh* → Rh(s)", "values": "as above"}]}, "by_thermodynamics": {"about": "Each reactant's most favourable overall reaction by itself or with the film, whatever its rate, among the calculated solids and this network's gases, by rev-vdW-DF2's free energy at 300 °C.", "Rh(C2H4)2(acac)": {"reaction": "Rh(C2H4)2(acac)(g) → Rh(s) + 17/4 C(s) + CO2(g) + 15/4 CH4(g)", "electronic energy, and free energy at 200, 300 and 400 °C with each gas at 1 bar, in eV": {"rev-vdW-DF2": [-3.92, -6.36, -6.82, -7.26], "r²SCAN+rVV10": [-3.89, -6.33, -6.79, -7.23], "optB88-vdW": [-3.87, -6.32, -6.78, -7.22], "RPBE": [-3.81, -6.25, -6.71, -7.15]}, "agreement": "The functionals agree on the sign at 300 °C, where they differ by up to 0.11 eV, or 2% of its mean size."}, "CH3OH": {"reaction": "CH3OH(g) → 1/4 CO2(g) + 3/4 CH4(g) + 1/2 H2O(g)", "electronic energy, and free energy at 200, 300 and 400 °C with each gas at 1 bar, in eV": {"rev-vdW-DF2": [-0.68, -0.99, -1.04, -1.09], "r²SCAN+rVV10": [-0.7, -1.01, -1.06, -1.11], "optB88-vdW": [-0.68, -0.99, -1.04, -1.1], "RPBE": [-0.78, -1.09, -1.15, -1.2]}, "agreement": "The functionals agree on the sign at 300 °C, where they differ by up to 0.11 eV, or 10% of its mean size."}}, "decomposition_in_the_gas": {"method": "Single points in Gaussian bases in our DFT code, on PBE0-D3(BJ) structures, for the single steps that a search with the learned potential OrbMol-v2 found likeliest. Saddles have transition-state theory's rates, and bonds that break without one a ceiling, from rejoining at every collision. The rates are for 10 Pa of the vapour in 100 Pa of N2, and are forward ones alone, so less is lost where the products rejoin. Surfaces, chains and routes of several steps aren't counted, and can be far faster. Against 5 measured rates of silanes' and aluminium alkyls' eliminations at high pressure, the rates were off by a mean factor of 18.1 in ωB97M-V, 19.8 in PBE0-D3(BJ) and 86.0 in r²SCAN-D4. As free-energy barriers, in ωB97M-V, 8 differences between them of over 0.2 eV (0.68 on average) were 29% off, and 100% had the right sign. So ωB97M-V missed our pass mark (tenfold, with differences under 50% off and 85% right in sign). No transition metal's rate was checked, nor the slowing at low pressure. These rates aren't in the simulation.", "Rh(C2H4)2(acac)": {"fastest_at_400_°C": "Rh(C2H4)2(acac) → Rh(C2H4)(acac) + C2H4", "log10 of a ceiling on the calculated channels' forward rate per second at 200, 300 and 400 °C": {"ωB97M-V": [1.4, 4.4, 6.1], "PBE0-D3(BJ)": [0.0, 3.3, 5.5], "r²SCAN-D4": [-1.6, 2.0, 4.5], "ωB97M(2)": [-1.4, 2.2, 4.6], "CCSD(T)": [-1.0, 2.5, 4.9]}}, "CH3OH": {"fastest_at_400_°C": "CH3OH → CH3 + OH", "log10 of a ceiling on the calculated channels' forward rate per second at 200, 300 and 400 °C": {"ωB97M-V": [-27.2, -20.1, -15.0], "PBE0-D3(BJ)": [-26.3, -19.3, -14.4], "r²SCAN-D4": [-24.5, -17.9, -13.2], "ωB97M(2)": [-27.5, -20.3, -15.2], "CCSD(T)": [-26.8, -19.7, -14.8]}}}}, "simulated_growth": {"about": "Simulated every 25 °C. Growth is the metal's atoms a nm² in the last cycle, and counts from 0.15. It's unlimited, as in chemical vapour deposition, if it's over 30 or if a dose of the precursor by itself still deposits over a quarter as much after 200 to 1,900 s of it, on the shared steps, which lack any traps or routes that this cycle's add. That deposit may then still be changing, by tenfold or more. What one reactant deposits otherwise is named at about that share, and etching is a net loss of the metal. Such rates assume an endless supply of gas. Self-limited growth needn't be saturated, since the cycle may clear the residues that stop a reactant by itself. A window is where growth is self-limited, the metal's share of the deposit is within 9 at.% of the film's, the precursor doesn't go on depositing with its residues, and no foreign solid is named. One is named only if it's favoured at the end of every dose (in unlimited growth, of the precursor's), among the elements and the incomplete set of compounds, nearly all binary, that were calculated. The face also has to hold over one atom a nm² of each of its foreign elements, even if only in whole ligands, so a solid may be favoured within a window too. Of several, the one that gains most for each of its atoms is named, though another may be more stable. All four functionals put every checked deposition from a halide, a carbonyl or RuO4 too far uphill, by about half of its enthalpy's mean size, so a lack of growth, or etching, may be false even where they agree.", "doubt": "The precursor's carbon has no sink in the model's main runs, so any that stays shuts the face, and limits the growth by assumption. A lack of deposition by the precursor alone, or a window's upper end, is therefore no sign that it's stable. In the other limit, if its carbon can also become graphite with no barrier, which may be too easy, the precursor alone first goes on depositing at 175 °C in rev-vdW-DF2. Only bare C atoms and chains become graphite, so any other fragments can jam the face, and delay that by over 100 K.", "rev-vdW-DF2": {"outcomes": {"50 to 650 °C": "no growth of Rh, with solid C favoured"}, "°C": [100, 150, 200, 250, 300, 350, 400], "Rh in a cycle": [0, 0, 0, 0, 0, 0, 0], "Rh from the precursor alone, with no sink for its carbon": [0, 0, 0, 0, 0, 0, 0], "Rh from the precursor alone, if its residues can form solids, and its carbon graphite, with no barrier": [0.0074, 0.067, 3.6, 60, 470, 2500, 12000], "C left in broken ligands by its first dose": [15, 15, 12, 10, 9.5, 9.2, 8.9], "at_400_°C_where_the_cycles_give_no_growth": {"left_on_each_nm2": {"C*": 8.9}, "most_limiting_step": "The face is still slowly filling with C, of which the doses remove less than they bring."}}, "r²SCAN+rVV10": {"outcomes": {"50 to 650 °C": "no growth of Rh, with solid C favoured"}, "°C": [100, 150, 200, 250, 300, 350, 400], "Rh in a cycle": [0, 0, 0, 0, 0, 0, 0], "Rh from the precursor alone, with no sink for its carbon": [0, 0, 0, 0, 0, 0, 0], "Rh from the precursor alone, if its residues can form solids, and its carbon graphite, with no barrier": [0, 0.011, 0.34, 6.9, 88, 840, 4500], "C left in broken ligands by its first dose": [15, 15, 15, 12, 10, 9.4, 9.0], "at_400_°C_where_the_cycles_give_no_growth": {"left_on_each_nm2": {"C*": 9.4}, "most_limiting_step": "The face is still slowly filling with C, of which the doses remove less than they bring."}}, "optB88-vdW": {"outcomes": {"50 to 650 °C": "no growth of Rh, with solid C favoured"}, "°C": [100, 150, 200, 250, 300, 350, 400], "Rh in a cycle": [0, 0, 0, 0, 0, 0, 0], "Rh from the precursor alone, with no sink for its carbon": [0, 0, 0, 0, 0, 0, 0], "Rh from the precursor alone, if its residues can form solids, and its carbon graphite, with no barrier": [0.0072, 0.27, 6.8, 160, 1400, 8300, 35000], "C left in broken ligands by its first dose": [15, 15, 12, 11, 10, 9.4, 9.0], "at_400_°C_where_the_cycles_give_no_growth": {"left_on_each_nm2": {"C*": 9.0}, "most_limiting_step": "The face is still slowly filling with C, of which the doses remove less than they bring."}}, "RPBE": {"outcomes": {"50 to 650 °C": "no growth of Rh"}, "°C": [100, 150, 200, 250, 300, 350, 400], "Rh in a cycle": [0, 0, 0, 0, 0, 0, 0], "Rh from the precursor alone, with no sink for its carbon": [0, 0, 0, 0, 0, 0, 0], "Rh from the precursor alone, if its residues can form solids, and its carbon graphite, with no barrier": [0, 0, 0, 0, 0, 0, 0], "C left in broken ligands by its first dose": [0.1, 0.082, 0.064, 0.041, 0.039, 0.039, 0.039], "at_400_°C_where_the_cycles_give_no_growth": {"left_on_each_nm2": {"C*": 1.6}, "most_limiting_step": "The face is still slowly filling with C, of which the doses remove less than they bring."}}, "rev-vdW-DF2, if every adsorbate crowds every other": {"50 to 650 °C": "no growth of Rh, with solid C favoured"}}, "one_simulated_cycle": {"about": "Cycle 100 of rev-vdW-DF2's simulation at 400 °C, on each nm². Only the largest amounts are given.", "doses": [{"dose": "Rh(C2H4)2(acac)", "gases_given_off_less_taken_up": {}, "left_after_its_purge": {"C*": 8.9}}, {"dose": "CH3OH", "gases_given_off_less_taken_up": {"H2(g)": 5.6, "CH3OH(g)": -4.0, "HCHO(g)": 2.4, "CO(g)": 1.6}, "left_after_its_purge": {"C*": 8.9}}]}, "simulated_window_up_to_400_°C": {"rev-vdW-DF2": "none", "r²SCAN+rVV10": "none", "optB88-vdW": "none", "RPBE": "none", "agreement": "No functional has one.", "rev-vdW-DF2, if every adsorbate crowds every other": "none"}}